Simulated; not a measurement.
{"formula": "La2Ni3Zn2", "space_group": "C2/m", "property": "plasma frequency and Fermi velocity", "method": {"name": "r²SCAN", "program": "The DFT code and BoltzTraP2 26.3.1", "known_error": "In our tests on 28 metals, its plasma frequencies missed the measured ones by 13% in the median and were mostly too high, most of all in the magnets Fe and FeSn, at 1.7 and 2.6 times the measured."}, "notes": ["BoltzTraP2 interpolated the bands from 1031 irreducible k-points. The sums over the Fermi surface are at 300 K, without spin–orbit coupling. The plasma frequency is Drude's, unscreened. All electrons are taken to have one mean free path λ, which isn't calculated. Correlations that make electrons heavier are left out."], "values": {"plasma_frequency_eV": 3.53, "rms_fermi_velocity_1e5_m_per_s": 4.44, "resistivity_times_mean_free_path_1e-16_ohm_m2": 18.9, "lowest_plasma_frequency_eV": 2.44, "highest_plasma_frequency_eV": 4.76, "resistivity_times_mean_free_path_along_best_axis_1e-16_ohm_m2": 11.4, "resistivity_times_mean_free_path_along_worst_axis_1e-16_ohm_m2": 34.7}, "structure": {"cell": {"a": 11.139, "b": 4.135, "c": 7.548, "beta": 126.87}, "sites": [["La", "4i", 0.2941, 0, 0.2949], ["Ni", "2a", 0, 0, 0], ["Ni", "4i", 0.0098, 0, 0.3431], ["Zn", "4i", 0.4837, 0, 0.8214]], "relaxed_in": "r²SCAN", "starting_structure": "a calculated one from the Alexandria database"}, "ground_state": {"method": "r²SCAN", "program": "dft", "energy_above_hull_meV_per_atom": 43, "magnetic_order": "none"}, "notes_on_the_results": {"notes": ["The plasma frequency is 4.76 eV along b, 2.95 at 4° from the normal to the bc plane and 2.44 at 4° from c, with a root mean square of 3.53. On their own k-mesh, these sums have 0.48 states per eV and atom at the Fermi level.", "The resistivity times λ is 11.4 × 10⁻¹⁶ Ω m² along b, 23.7 at 8° from the normal to the bc plane and 34.7 at 8° from c, with a harmonic mean of 18.9."]}, "run_times": {"this_property": ["r²SCAN single point with band energies, 5 runs (7 atoms, 360 k-points): from 10 s (bands at 164 k-points) to 20 s (bands at 1,031 k-points) on 16 vCPUs (AMD EPYC), summing to 75 s.", "BoltzTraP2, band interpolation and Boltzmann transport, 3 runs (7 atoms, 5 bands): from 4 s (164 irreducible k-points) to 6 s (1,031 irreducible k-points) on 4 vCPUs (AMD EPYC), summing to 14 s.", "Together these used 21 vCPU-minutes."]}}